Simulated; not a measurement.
{"formula": "SrCaSn2O6", "space_group": "Pmn2_1", "property": "effective masses", "method": {"name": "r²SCAN without spin–orbit coupling or phonons, as the bare bands' conductivity masses, averaged over each edge's carriers at 300 K", "program": "The DFT code and BoltzTraP2 26.3.1", "known_error": "We have no test on bands as narrow as its holes', whose masses depend strongly on the functional, and whose real carriers often hop as small polarons, while in our tests the electrons' masses of 12 semiconductors were 8% off HSE06's."}, "notes": ["A carrier's mass is the harmonic mean over directions.", "The distance to the next band is the least at one k-point, among the states within 0.1 eV of the edge.", "Coordinates of k are in the reciprocal axes of the conventional cell.", "The remaining notes are on the crystal's structure and ground state.", "The gap in r²SCAN is typically 20 to 30% too narrow, by our tests."], "structure": {"cell": {"a": 7.989, "b": 5.718, "c": 5.622}, "sites": [["Sr", "2a", 0, 0.218, 0], ["Ca", "2a", 0, 0.698, 0.4785], ["Sn", "4b", 0.2493, 0.7526, 0.9925], ["O", "2a", 0, 0.2821, 0.5675], ["O", "2a", 0, 0.7719, 0.8938], ["O", "4b", 0.2009, 0.9524, 0.2926], ["O", "4b", 0.2068, 0.4676, 0.2087]], "relaxed_in": "r²SCAN", "starting_structure": "a calculated one from the Open Quantum Materials Database"}, "values": {"electron_mass_mₑ": 0.4, "electron_masses_by_direction_mₑ": {"along b": 0.36, "along a": 0.41, "along c": 0.43}, "electron_density_of_states_mass_mₑ": 0.39, "effective_density_of_conduction_states_at_300_K_per_cm3": 6.2e+18, "conduction_bottom_at": "Γ", "distance_to_the_next_conduction_band_eV": 2.56, "hole_mass_mₑ": 3.0, "hole_masses_by_direction_mₑ": {"along c": 2.4, "along a": 3.3, "along b": 3.7}, "hole_density_of_states_mass_mₑ": 4.6, "effective_density_of_valence_states_at_300_K_per_cm3": 2.5e+20, "valence_top_at": "near k = (0, 0.5, 0.43)", "distance_to_the_next_valence_band_eV": 0.0}, "ground_state": {"method": "r²SCAN", "program": "dft", "energy_above_hull_meV_per_atom": 10, "magnetic_order": "none"}, "run_times": {"this_property": ["r²SCAN single point with band energies, 6 runs (20 atoms, 36 k-points): from 10 s (bands at 45 k-points) to 38 s (bands at 320 k-points) on 16 vCPUs (AMD EPYC), summing to 2.3 min.", "r²SCAN single point with band energies (20 atoms, 36 k-points, bands at 1 k-point): 17 s on 4 vCPUs (AMD EPYC).", "BoltzTraP2, band interpolation and Boltzmann transport (20 atoms, 11 bands, 554 irreducible k-points): 17 s on 4 vCPUs (Intel Xeon).", "Together these used 39 vCPU-minutes."]}}